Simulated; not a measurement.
{"step": "AlClF2* → AlF2* + Cl*", "face": "CoAl(110)", "about": "Part of a network of reactions for the thermal atomic layer deposition of CoAl on itself. The slab was cut from the crystal at rev-vdW-DF2's lattice (a = 2.839 Å), and is 6.2 Å thick, with its lowest 50% of atoms held and Al and Co outermost. It's the face that NiAl and RhAl have lowest in rev-vdW-DF2, and its surface energy is 5% above that of CoAl's own lowest, (210), at the middle of the film's range of chemical potentials. In rev-vdW-DF2's tests of this slab with Cl, CO and an adatom, a finer k-mesh than the energies' moved an energy of adsorption by up to 0.02 eV (0.8%), a wider cell (where the site was the same) by 0.006 eV (0.3%), and more held layers by 0.04 eV (1.9%), where the percentages are of those energies' mean size. The clean slab has no moment in rev-vdW-DF2, but r²SCAN+rVV10 has a magnetic state that is 41 meV an atom lower, which isn't used.", "method": "Plane-wave PAW DFT in our DFT code. rev-vdW-DF2 made the structures and vibrations, from starts that learned potentials proposed, and r²SCAN+rVV10, optB88-vdW and RPBE are single points on those structures. optB88-vdW is close kin to rev-vdW-DF2, so their agreement shows little, and RPBE has no dispersion, so it binds large fragments too weakly. A star marks what is adsorbed. Each fragment is alone in its cell on a clean face, where a film that grows is crowded and rough. Energies are electronic, with no zero-point energy unless they say so. The slab is Al32Co32, with its lowest 32 atoms held, in a cell of 0.91 nm² by 22.5 Å, with a dipole correction. Its k-mesh is 2×2 shifted for structures and 3×3 shifted for energies, which are extrapolated from a Gaussian smearing of 0.2 eV. Each energy had a search for lower electronic states. rev-vdW-DF2's also tested for a magnet, and the other methods have spin only where it found one. Wavenumbers are with the slab held still, so by the reduced mass the stretch of a bond to one of its atoms is too low, by up to about half where that atom is much the lighter. Reactants and products are each at their lowest found, and apart, from runs that aren't among those timed here. Free molecules and solids were relaxed in rev-vdW-DF2 too, in cells and meshes of their own, and each method has one cutoff for them and the slab. Atoms count as bonded within 1.22 times the sum of their covalent radii plus 0.1 Å, and hollows of different stacking aren't told apart.", "search": "The learned potential PET-MAD began 18 scans and 40 guesses with the bonds half made, and refined the lowest, which it also tried at 24 other places. Another learned potential climbed from 32 copies of the lowest tops. DFT tried 3 of the lowest paths, and a lower one may exist. Moves between sites and conformers are taken to be faster than the step. One calculator jumped between all these structures, which is the likely cause of any warning on its trajectory's energy.", "known_errors": ["Against 15 barriers of small molecules on Ru, Rh, Ir and NiAl, derived from measurements (three are those of functionals that match molecular beams, one of them RPBE), the mean absolute error was 0.41 eV (46% of the mean size) in rev-vdW-DF2, 0.50 (55%) in r²SCAN+rVV10, 0.35 (39%) in optB88-vdW and 0.16 (18%) in RPBE. On average rev-vdW-DF2 put the 7 from the gas 0.56 eV (77%) too low, the 5 splittings on the surface 0.29 eV (31%) too low and the 3 recombinations 0.28 eV (22%) too high. In rev-vdW-DF2, 29 differences between them of over 0.2 eV (0.87 on average) were 58% off, and 86% had the right sign. So rev-vdW-DF2 missed our pass mark (0.2 eV and 25%, with differences under 50% off and 85% right in sign). RPBE met it. Trends between faces are barely tested. No measured case had a halogen, a precursor or a large ligand, or was on Mo or a silicide.", "In all 26 whole reactions that were checked against tabulated enthalpies (of metal halides, carbonyls and RuO₄), all four methods put the way from the gaseous precursor to the film too far uphill, by a mean 1.6 to 1.9 eV a molecule (47% to 57% of the mean size). Their spread doesn't show this error, and how it's shared among the steps is unknown.", "A random 162 steps were searched again on PET-MAD alone, about three times as hard and from another seed. In rev-vdW-DF2 its top was over 0.1 eV lower (about 14% of a typical barrier) in 24, and that much higher in 11. Only 10 of the lower ones were converged saddles that lead to the products, and those were at most 0.5 eV lower.", "As a test of the program alone, VASP made r²SCAN+rVV10 single points on the same structures for 1099 steps of smaller fragments without spin. Its barriers differed from our DFT code's by a mean 0.004 eV (0.6% of their mean size), and by at most 0.03."], "outcome": "The top is a saddle that was converged on DFT's forces, with a negative curvature along its mode. DFT relaxations from its two sides gave the structures before and after it. Those could stop at 0.05 eV/Å, so either may be a shelf and no true minimum.", "top_above_the_reactants_eV": {"rev-vdW-DF2": 0.08, "r²SCAN+rVV10": 0.09, "optB88-vdW": 0.11, "RPBE": 0.11, "range": "0.03 eV, of values near zero (0.03 eV without RPBE)"}, "top_above_the_free_molecule_eV": {"rev-vdW-DF2": -1.93, "r²SCAN+rVV10": -2.18, "optB88-vdW": -1.91, "RPBE": -1.06, "range": "1.12 eV, 63% of their mean size (0.27 eV without RPBE)", "signs": "agree"}, "reaction_energy_eV": {"rev-vdW-DF2": -0.23, "r²SCAN+rVV10": -0.22, "optB88-vdW": -0.16, "RPBE": -0.16, "range": "0.07 eV, 36% of their mean size (0.07 eV without RPBE)", "signs": "agree"}, "rates": {"about": "By transition-state theory, at kT/h over the highest in free energy of the top and the two sides, with no tunnelling, diffusion or count of equivalent paths. Where two fragments meet, a constant is per site, and is to be multiplied by both coverages. The adsorbate's atoms vibrate harmonically on a rigid slab, with imaginary modes and those under 50 cm⁻¹ raised to that, which understates the entropy of what is loosely bound.", "°C": [200, 300, 400], "forward": {"rev-vdW-DF2_zero_point_change_to_the_top_eV": -0.02, "rev-vdW-DF2_prefactor_over_the_top_at_300_°C_per_s": "4.5e+12", "log10_rate_constant_per_s": {"rev-vdW-DF2": [11.9, 12.1, 12.2], "r²SCAN+rVV10": [11.8, 12.0, 12.1], "optB88-vdW": [11.7, 11.9, 12.0], "RPBE": [11.6, 11.8, 12.0], "range": [0.3, 0.3, 0.2], "range_without_RPBE": [0.2, 0.2, 0.2]}}, "backward": {"rev-vdW-DF2_zero_point_change_to_the_top_eV": -0.01, "rev-vdW-DF2_prefactor_over_the_top_at_300_°C_per_s": "2.9e+12", "log10_rate_constant_per_s": {"rev-vdW-DF2": [9.2, 9.8, 10.2], "r²SCAN+rVV10": [9.2, 9.8, 10.2], "optB88-vdW": [9.7, 10.2, 10.5], "RPBE": [9.7, 10.2, 10.5], "range": [0.5, 0.4, 0.3], "range_without_RPBE": [0.5, 0.4, 0.3]}}, "from_the_gas": {"about": "Of an ideal gas that is trapped at every collision, and then either leaves or takes this step, on 15 sites a nm².", "collisions_per_site_and_s_at_10_Pa": [8100.0, 7300.0, 6800.0], "log10_chance_per_collision": {"rev-vdW-DF2": [0.0, 0.0, 0.0], "r²SCAN+rVV10": [0.0, 0.0, 0.0], "optB88-vdW": [0.0, 0.0, 0.0], "RPBE": [0.0, 0.0, 0.0], "range": [0.0, 0.0, 0.0], "range_without_RPBE": [0.0, 0.0, 0.0]}}}, "in_rev-vdW-DF2": {"apart": {"AlClF2*": "Al to 2 Al and 1 Co; Cl to 1 Co; F to 1 Al", "AlF2*": "Al to 2 Al and 2 Co; F to 1 Al", "Cl*": "Cl to 1 Al and 2 Co"}, "along_the_path": {"before": {"eV_against_the_top_on_the_structures_mesh": -0.09, "parting_Al1–Cl2_Å": 2.31, "bonded": "Al to 2 Al and 2 Co; Cl to 1 Co; F to 1 Al"}, "top": {"eV_against_the_top_on_the_structures_mesh": 0.0, "parting_Al1–Cl2_Å": 2.62, "bonded": "Al to 2 Al and 2 Co; Cl to 1 Al and 1 Co; F to 1 Al"}, "after": {"eV_against_the_top_on_the_structures_mesh": -0.25, "parting_Al1–Cl2_Å": 3.48, "bonded": "Al to 2 Al and 2 Co; Cl to 1 Al and 2 Co; F to 1 Al"}}, "at_the_top": {"bonds_to_the_slab_Å": {"Al1–Co(s)": [2.35, 2.73], "Al1–Al(s)": [2.72, 2.94], "Cl2–Co(s)": [2.32], "Cl2–Al(s)": [2.64], "F4–Al(s)": [1.97]}, "own_bonds_Å": {"Al1–Cl2": 2.62, "Al1–F3": 1.66, "Al1–F4": 1.79}, "bader_charge_e": -0.34, "bader_charges_e": {"Al1": 2.15, "Cl2": -0.68, "F3": -0.87, "F4": -0.94}, "work_function_eV": {"clean": 5.0, "with_it": 5.71}, "d_band_centre_of_the_bonded_atoms_when_clean_eV": -0.72, "largest_move_of_a_slab_atom_Å": 0.19, "wavenumbers_cm-1": "91i 56 83 97 132 172 180 214 237 311 543 821", "structure_Å": "Al1 0.00 0.00 1.92; Cl2 1.92 1.78 2.01; F3 0.39 -0.69 3.38; F4 -1.22 1.29 2.11; Al(s) -1.47 1.46 0.16; Al(s) 1.91 -0.96 -0.09; Co(s) 1.07 1.46 -0.13; Co(s) -0.55 -0.90 -0.17; Al(s) 3.56 1.36 -0.01"}}, "notes": ["No barrier was sought between the gas and its adsorbed state."], "run_times": ["a search for a fragment's poses with the learned potential PET-MAD (68 atoms): 529 s on 16 vCPUs (Intel Xeon).", "a search for a step's saddles with the learned potential PET-MAD (68 atoms): 411 s on 16 vCPUs (Intel Xeon).", "rev-vdW-DF2 search for a saddle and its ends in our DFT code, with the learned potential PET-MAD choosing the steps, 2 runs (68 atoms): 159 to 463 s each on 16 vCPUs (AMD EPYC).", "rev-vdW-DF2 relaxation of a slab in our DFT code (64 atoms): 17 s on 16 vCPUs (AMD EPYC).", "rev-vdW-DF2 single point on a slab in our DFT code, with a search for lower electronic states, 3 runs (64 to 68 atoms): 11 to 280 s each on 16 vCPUs (AMD EPYC).", "r²SCAN+rVV10 single point on a slab in our DFT code, with a search for lower electronic states, 2 runs (64 to 68 atoms): 62 to 76 s each on 16 vCPUs (AMD EPYC).", "optB88-vdW single point on a slab in our DFT code, with a search for lower electronic states, 2 runs (64 to 68 atoms): 23 to 26 s each on 16 vCPUs (AMD EPYC).", "RPBE single point on a slab in our DFT code, with a search for lower electronic states, 2 runs (64 to 68 atoms): 15 to 20 s each on 16 vCPUs (AMD EPYC).", "searches for saddles and their ends with a learned potential, and not DFT (68 atoms): 6 s on one shared H100.", "rev-vdW-DF2 force constants of an adsorbate by finite differences in our DFT code (68 atoms): 528 s on 16 vCPUs (Intel Xeon)."]}